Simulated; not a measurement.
{"formula": "BiN3S4Cl4", "space_group": "P-1", "property": "refractive index and optical absorption", "method": {"name": "r²SCAN+rVV10 by independent particles, moved to HSE06's gap, without excitons, local fields, phonons or spin–orbit coupling", "program": "dft", "known_error": "In our tests on 54 crystals with direct gaps over 1.2 eV, it missed the refractive index measured below the gap by 3% on average, while Abbe numbers were about a quarter too high, and absorption near the edge was often only half the measured."}, "notes": ["Local fields would lower the index and the absorption most for light polarised perpendicular to its chains. If p, d or f levels of Bi form a band edge, spin–orbit coupling mixes them, which can brighten a weak or forbidden transition, though not one that parity forbids, and can shrink the spread between polarisations.", "The onsets share the error of HSE06's gap. In our tests on 150 semiconductors to which it gave 1 to 4 eV, HSE06 missed the measured gap by 0.3 eV on average, and was up to about 1 eV too narrow in ionic ones.", "Coordinates of k are in the reciprocal axes of the conventional cell."], "caution": "The crystal's structure or ground state is in some doubt; see the notes after the results.", "structure": {"cell": {"a": 7.429, "b": 9.281, "c": 9.211, "alpha": 67.52, "beta": 86.85, "gamma": 76.38}, "sites": [["Bi", "2i", 0.2447, 0.0386, 0.3819], ["N", "2i", 0.0522, 0.5745, 0.3254], ["N", "2i", 0.1081, 0.6921, 0.0176], ["N", "2i", 0.4142, 0.5677, 0.3139], ["S", "2i", 0.0274, 0.3549, 0.8492], ["S", "2i", 0.2438, 0.5334, 0.4139], ["S", "2i", 0.3045, 0.7121, 0.9594], ["S", "2i", 0.4985, 0.6325, 0.1482], ["Cl", "2i", 0.1178, 0.7825, 0.6155], ["Cl", "2i", 0.146, 0.9496, 0.1777], ["Cl", "2i", 0.3071, 0.3031, 0.1646], ["Cl", "2i", 0.4046, 0.1203, 0.6239]], "relaxed_in": "r²SCAN+rVV10", "starting_structure": "a measured one from the Crystallography Open Database"}, "values": {"refractive_index_at_long_wavelengths": 2.12, "electronic_permittivity": 4.49, "refractive_index_at_589_nm": 2.24, "refractive_index_at_589_nm_by_polarisation": {"at 11° from b": 1.9, "at 44° from c": 2.31, "at 41° from a": 2.48}, "birefringence_at_long_wavelengths": 0.466, "birefringence_at_589_nm": 0.582, "abbe_number": 11, "onset_of_direct_absorption_at_1_per_μm_eV": 3.04, "onset_above_band_gap_eV": 0.07, "onset_of_direct_absorption_at_10_per_μm_eV": 3.47, "direct_absorption_at_589_nm_per_μm": 0, "efficiency_of_an_ideal_solar_cell_0.5_μm_thick_by_direct_absorption_percent": 3.3}, "ground_state": {"method": "r²SCAN+rVV10", "program": "dft", "energy_above_hull_meV_per_atom": 232, "magnetic_order": "none"}, "notes_on_the_results": {"notes": ["Every transition is moved up by 0.62 eV, which makes the least direct gap 3.04 eV, as in HSE06. The band gap in HSE06 is 2.97 eV, and without phonons nothing is absorbed between the two.", "The transition across r²SCAN+rVV10's least direct gap, at a point near k = (0.37, 0.14, 0.19), is weak: its Kane energy 2|p|²/m is 0.05 eV, as a mean over polarisations. The first transition at that point whose mean Kane energy is 1 eV or more lies 1.68 eV higher.", "Some polarisation reaches 1 per μm at 3.04 eV, and at 3.42 eV all of them do, a spread of 0.38 eV. The first polarisation lies at 29° from a and the last nearly perpendicular to the ac plane, 78° apart. In between, the strongest absorption falls back to 0.04 per μm, at 3.30 eV.", "Up to 10 eV, the mean ε₂, smoothed, has 7 peaks, of which the lowest in energy and the most prominent are 3.6 at 3.8 eV, 4.8 at 4.7 eV, 5.4 at 5.8 eV and 5.7 at 7.0 eV.", "Sunlight (AM1.5G) offers 2.0 mA/cm² above the band gap of 2.97 eV, of which a film 500 nm thick on a mirror, with no reflection at its front, absorbs 1.4 by direct transitions. With only the radiative loss of a perfect absorber with that gap, a film's efficiency would be 3.3%.", "Spin–orbit coupling, which is left out, narrows the band gap by 0.05 eV, but hardly changes the least direct one.", "The remaining notes are on the crystal's structure and ground state.", "Spin–orbit coupling narrows the gap in r²SCAN+rVV10 little, if at all. In our tests on such compounds of Pb, Bi or Po, that gap was typically 20 to 30% narrower than HSE06's, which may itself be too wide."]}, "run_times": {"this_property": ["HSE06 single point with band energies (24 atoms, 18 k-points, bands at 7 k-points): 40 s on 32 vCPUs (AMD EPYC).", "r²SCAN+rVV10 single point with independent-particle optics, 2 runs (24 atoms, 36 k-points): 32 s (1 k-point for the optics, 41 empty bands) and 5.0 min (105 empty bands) on 16 vCPUs (AMD EPYC).", "Together these used 1.8 vCPU-hours."]}}